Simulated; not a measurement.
{"formula": "MoB3", "space_group": "R-3m", "property": "phonon spectrum", "method": {"name": "harmonic phonons by finite displacements in r²SCAN", "program": "The DFT code for the forces and phonopy 4.13 for the interpolation, with our own scripts for the force constants and sums", "known_error": "In our tests on crystals that r²SCAN makes metals without moments, the entropy at 298 K was typically 2% from the measured one and at worst 13% too low (13 crystals), the highest optical frequency at Γ, without any longitudinal shift, typically 4% and at worst 14% (14), and the zone's boundary wasn't tested."}, "notes": ["The force constants are from frozen waves at 8 distinct wavevectors, on a superlattice that is at least 13 Å across.", "The electrons are smeared by 0.15 eV, which weakens any anomaly that comes from the Fermi surface.", "The sums over the modes are given whether or not the crystal survives to each temperature, and leave out anharmonicity, thermal expansion and the electrons' part.", "The k-points can move a metal's low modes far: in our tests a denser mesh raised one by half in one metal, and made a large imaginary one real in another.", "An instability that the Fermi surface causes between the calculated wavevectors could be missed, as could a weak one to a uniform strain.", "The Debye temperature is that of a Debye spectrum with the same mean frequency, and can lie far from the usual one, which rests on the sound waves.", "The dispersion's lines are in the reciprocal axes of the conventional cell, and run from Γ up to the wave that doubles the primitive cell. A point with * is interpolated, which is least sure for the lowest branches, and can make a real mode imaginary.", "Wavevectors q are in the reciprocal axes of the conventional cell."], "values": {"has_imaginary_modes": false, "highest_frequency_cm-1": 972, "optical_frequencies_at_gamma_cm-1": [247, 255, 255, 425, 425, 436, 500, 513, 513, 528, 528, 640, 668, 750, 750, 771, 771, 893, 899, 899, 962], "frequencies_at_zone_boundary_cm-1": {"q = (0, 1/2, 1)": [166, 229, 235, 243, 249, 267, 400, 457, 460, 461, 485, 520, 577, 605, 607, 618, 630, 771, 846, 862, 876, 936, 939, 942], "q = (1/2, 0, 1/2)": [177, 203, 207, 213, 239, 270, 403, 454, 457, 465, 473, 506, 565, 574, 611, 653, 660, 777, 819, 851, 868, 930, 940, 941], "q = (0, 0, 3/2)": [239, 239, 242, 242, 261, 267, 359, 359, 475, 506, 506, 516, 543, 543, 633, 634, 771, 771, 781, 781, 922, 930, 930, 971]}, "dispersion_cm-1": {"(ζ, 0, 0)": {"ζ = 0": [0, 0, 0, 247, 255, 255, 425, 425, 436, 500, 513, 513, 528, 528, 640, 668, 750, 750, 771, 771, 893, 899, 899, 962], "ζ = 3/8*": [160, 167, 204, 226, 240, 256, 414, 441, 464, 466, 479, 510, 565, 581, 606, 622, 676, 769, 818, 843, 869, 925, 933, 945], "ζ = 3/4": [187, 218, 229, 237, 246, 266, 389, 419, 463, 493, 498, 508, 549, 575, 604, 621, 734, 759, 807, 827, 894, 929, 936, 959], "ζ = 9/8*": [189, 204, 233, 246, 251, 262, 384, 390, 477, 497, 505, 510, 546, 553, 623, 642, 736, 767, 797, 798, 907, 930, 932, 968], "ζ = 3/2": [166, 229, 235, 243, 249, 267, 400, 457, 460, 461, 485, 520, 577, 605, 607, 618, 630, 771, 846, 862, 876, 936, 939, 942]}, "(ζ, ζ, 0)": {"ζ = 0": [0, 0, 0, 247, 255, 255, 425, 425, 436, 500, 513, 513, 528, 528, 640, 668, 750, 750, 771, 771, 893, 899, 899, 962], "ζ = 1/6*": [129, 136, 182, 231, 248, 250, 421, 437, 456, 467, 491, 512, 560, 573, 593, 635, 721, 735, 819, 822, 875, 917, 925, 950], "ζ = 1/4": [174, 179, 213, 226, 249, 251, 404, 441, 463, 467, 474, 512, 574, 577, 612, 630, 702, 717, 845, 848, 867, 929, 935, 943], "ζ = 1/3*": [194, 198, 213, 242, 252, 256, 390, 449, 454, 464, 483, 512, 580, 581, 599, 673, 688, 693, 858, 860, 867, 936, 937, 938], "ζ = 1/2": [166, 229, 235, 243, 249, 267, 400, 457, 460, 461, 485, 520, 577, 605, 607, 618, 630, 771, 846, 862, 876, 936, 939, 942]}, "(0, 0, ζ)": {"ζ = 0": [0, 0, 0, 247, 255, 255, 425, 425, 436, 500, 513, 513, 528, 528, 640, 668, 750, 750, 771, 771, 893, 899, 899, 962], "ζ = 3/8*": [83, 83, 111, 247, 254, 254, 416, 416, 452, 498, 510, 510, 537, 537, 636, 668, 752, 752, 774, 774, 896, 909, 909, 966], "ζ = 3/4*": [159, 159, 191, 251, 251, 254, 396, 396, 483, 490, 509, 509, 545, 545, 630, 660, 759, 759, 778, 778, 904, 924, 924, 971], "ζ = 9/8*": [215, 215, 235, 245, 245, 270, 372, 372, 480, 507, 507, 507, 545, 545, 628, 645, 767, 767, 780, 780, 915, 930, 930, 972], "ζ = 3/2": [239, 239, 242, 242, 261, 267, 359, 359, 475, 506, 506, 516, 543, 543, 633, 634, 771, 771, 781, 781, 922, 930, 930, 971]}}, "density_of_states": {"bin_width_cm-1": 50, "percent_of_modes": [0, 0, 1, 5, 13, 6, 0, 3, 5, 12, 6, 8, 7, 3, 4, 3, 5, 6, 11, 2]}, "mean_frequency_cm-1": 553, "mean_frequency_by_element_cm-1": {"Mo": 239, "B": 658}, "debye_temperature_of_the_mean_frequency_K": 1062, "widest_gap_cm-1": 87, "branch_groups": [{"branches": 6, "range_cm-1": [0, 272], "kinetic_energy_percent": {"Mo": 94}}, {"branches": 18, "range_cm-1": [359, 972], "kinetic_energy_percent": {"B": 98}}], "zero_point_energy_meV_per_atom": 102.9, "vibrational_free_energy_meV_per_atom": {"50 K": 103, "100 K": 103, "200 K": 99, "298 K": 91, "600 K": 37, "1000 K": -84}, "vibrational_entropy_J_per_K_mol_atoms": {"50 K": 0.2, "100 K": 1.4, "200 K": 5.6, "298 K": 10.4, "600 K": 23.1, "1000 K": 34.6}, "isochoric_heat_capacity_J_per_K_mol_atoms": {"50 K": 0.6, "100 K": 3.3, "200 K": 9.6, "298 K": 14.5, "600 K": 21.2, "1000 K": 23.4}, "isochoric_specific_heat_at_298_K_J_per_g_K": 0.451, "mean_on_site_force_constant_N_per_m": {"Mo": 360, "B": 300}, "rms_displacement_along_one_axis_at_298_K_Å": {"Mo": 0.043, "B": 0.059}, "rms_displacement_along_one_axis_at_0_K_Å": {"Mo": 0.028, "B": 0.052}, "rms_displacement_by_axis_at_298_K_Å": {"Mo": {"c": 0.044, "perpendicular to c": 0.042}, "B": {"c": 0.065, "perpendicular to c": 0.055}}}, "structure": {"cell": {"a": 5.205, "c": 9.353}, "sites": [["Mo", "6c", 0, 0, 0.1647], ["B", "18f", 0.3349, 0, 0]], "relaxed_in": "r²SCAN", "starting_structure": "a calculated one from the Materials Project"}, "ground_state": {"method": "r²SCAN", "program": "dft", "energy_above_hull_meV_per_atom": 2, "magnetic_order": "none"}, "notes_on_the_results": {"notes": ["The zone's boundary is listed only where a wave doubles the cell. The softest mode there has 92% of its kinetic energy on Mo. Mo moves furthest."]}, "run_times": {"this_property": ["r²SCAN single point (8 atoms, 1,728 k-points): 9 s on 4 vCPUs (Intel Xeon).", "r²SCAN single point, 51 runs: from 13 s (8 atoms, 1,728 k-points) to 77 s (32 atoms, 432 k-points) on 16 vCPUs, summing to 39 min.", "phonopy, phonon spectrum and thermal properties from given force constants (8 atoms): 1 s on 4 vCPUs (Intel Xeon).", "phonopy, phonon density of states from given force constants (8 atoms): 1 s on 4 vCPUs (Intel Xeon).", "phonopy, phonon dispersion from given force constants (8 atoms): 1 s on 4 vCPUs (Intel Xeon).", "Together these used 10 vCPU-hours."]}}